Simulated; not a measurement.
{"formula": "Tl2PbThSe4", "space_group": "P2/m", "property": "electric field gradients and quadrupole couplings", "method": {"name": "r²SCAN+rVV10", "program": "dft", "known_error": "In our tests on 74 crystals, 83 quadrupole couplings of various elements lay typically 10% from the measured ones, and within 25% four times in five, though small ones can be far off."}, "notes": ["The gradients are for atoms at rest. Vzz is the tensor's principal value of largest size. A coupling is the size of eQVzz/h, for the isotope's tabulated quadrupole moment Q (Stone, IAEA, INDC(NDS)-0833, 2021). A site's number counts its element's sites in the structure's order.", "Spin–orbit coupling is left out, which can move the gradients at and beside Tl, Pb and Th. In our tests it moved some heavy elements' by next to nothing, and Bi's in Bi₂Se₃ by over half.", "The remaining notes are on the crystal's structure and ground state.", "Without spin–orbit coupling, the gap in r²SCAN+rVV10 of a compound of Pb, Bi or Po can be far wider than the real one, as it is in PbTe and Bi₂Te₃.", "With spin–orbit coupling a gap in r²SCAN+rVV10 is usually too narrow, so it needn't be nearer the real one than the gap without."], "caution": "Some of these results are doubtful; see the notes after them.", "values": {"sites": {"Tl1": {"Vzz_1e21_V_per_m2": -4.37, "asymmetry": 0.8}, "Tl2": {"Vzz_1e21_V_per_m2": -5.22, "asymmetry": 0.66}, "Pb": {"Vzz_1e21_V_per_m2": 7.06, "asymmetry": 0.13}, "Th": {"Vzz_1e21_V_per_m2": 13.6, "asymmetry": 0.84, "Vzz_axis": "at 86° to its shortest bond (to Se)", "isotope": "229Th", "quadrupole_coupling_size_MHz": 1019, "highest_NQR_line_MHz": 277}, "Se1": {"Vzz_1e21_V_per_m2": -8.33, "asymmetry": 0.17}, "Se2": {"Vzz_1e21_V_per_m2": 5.01, "asymmetry": 0.45}}}, "structure": {"cell": {"a": 7.525, "b": 4.34, "c": 7.965, "beta": 107.95}, "sites": [["Tl", "1a", 0, 0, 0], ["Tl", "1e", 0.5, 0.5, 0], ["Pb", "1f", 0, 0.5, 0.5], ["Th", "1g", 0.5, 0, 0.5], ["Se", "2m", 0.2565, 0, 0.7173], ["Se", "2n", 0.2753, 0.5, 0.2865]], "relaxed_in": "r²SCAN+rVV10", "starting_structure": "a calculated one from the Alexandria database"}, "ground_state": {"method": "r²SCAN+rVV10", "program": "dft", "energy_above_hull_meV_per_atom": 7, "magnetic_order": "none"}, "notes_on_the_results": {"notes": ["We haven't compared a gradient at Tl1, Tl2, Pb and Th with measurement, so the known error doesn't cover it.", "Where the asymmetry is near 1, Vzz's sign and axis say little."]}, "run_times": {"this_property": ["r²SCAN+rVV10 single point with electric field gradients (8 atoms, 168 k-points): 34 s on 4 vCPUs (Intel Xeon)."]}}